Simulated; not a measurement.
{"formula": "GaMo4Se4S4", "space_group": "F-43m", "property": "orbital make-up of the electronic states", "method": {"name": "r²SCAN, with Löwdin's projections of the states", "program": "our DFT code", "known_error": "In our tests on 61 crystals, our DFT code and VASP agreed within 0.05 eV on a centre and 1 point on a share nine times in ten, but another choice of orbitals often changes a share by 10 to 60% of itself, and typically moves a centre by 0.1 eV, or by 0.3 for an early metal's d and 0.7 for a metal's p."}, "notes": ["Our DFT code projects the states on free atoms' orbitals, made orthogonal by Löwdin's method, and our own script averages over energy, so counts and shares are approximate.", "A shell's centre is the mean energy of the middle 80% of its filled states, over all its element's atoms, and its marks are the means around their 10% and 90% points. Its count includes its share of the bonds, so a formally empty shell has one too.", "Energies are from the valence-band top, and states are counted down to −17 eV. A shell may have gaps between its marks, so its centre is a mean and needn't be a level. Weight in a distant band can pull a mark far out, and the centre too.", "The shares of the highest filled and the lowest empty state are means over any states that are degenerate with them. Those within 0.3 eV can differ, since a flatter band nearby can outweigh that state.", "The rest of the states lies in shells that aren't named, such as most elements' outer s, or in no orbital, as between the atoms. Most metals' empty p shells aren't projected on, so their neighbours' counts and shares take in part of that weight.", "These states are calculated without spin–orbit coupling, which would split Se 4p.", "The remaining notes are on the crystal's structure and ground state.", "r²SCAN can choose the wrong magnetic order, or give one to a crystal that really has none."], "caution": "The crystal's structure or ground state is in some doubt; see the notes after the results.", "values": {"filled_shells": {"Ga 4s": {"electrons_per_atom": 1.0, "centre_eV": -7.91, "lower_mark_eV": -14.0, "upper_mark_eV": -3.8}, "Ga 4p": {"electrons_per_atom": 1.8, "centre_eV": null, "lower_mark_eV": null, "upper_mark_eV": -1.5}, "Mo 4d": {"electrons_per_atom": 5.1, "centre_eV": -2.71, "lower_mark_eV": null, "upper_mark_eV": -0.2}, "Se 4p": {"electrons_per_atom": 4.5, "centre_eV": -3.16, "lower_mark_eV": -5.9, "upper_mark_eV": -1.4}, "S 3p": {"electrons_per_atom": 4.2, "centre_eV": -3.8, "lower_mark_eV": -5.4, "upper_mark_eV": -1.6}}, "shares_within_0.3_eV_of_the_valence_band_top_percent": {"Mo 4d": 79, "S 3p": 11, "Se 4p": 4, "Ga 4p": 1, "the rest": 4}, "shares_within_0.3_eV_of_the_conduction_band_bottom_percent": {"Mo 4d": 81, "S 3p": 11, "Se 4p": 3, "Ga 4p": 1, "the rest": 4}, "shares_of_the_highest_filled_state_percent": {"Mo 4d": 79, "S 3p": 16, "Se 4p": 2, "the rest": 2}, "shares_of_the_lowest_empty_state_percent": {"Mo 4d": 82, "S 3p": 12, "Ga 4p": 1, "Se 4p": 1, "the rest": 3}, "other_spins_edge_below_the_valence_band_top_eV": 0.1, "other_spins_edge_above_the_conduction_band_bottom_eV": 0.83, "top_and_bottom_have_opposite_spins": false}, "structure": {"cell": {"a": 10.114}, "sites": [["Ga", "4a", 0, 0, 0], ["Mo", "16e", 0.4019, 0.4019, 0.4019], ["Se", "16e", 0.1359, 0.1359, 0.1359], ["S", "16e", 0.6297, 0.6297, 0.6297]], "relaxed_in": "r²SCAN", "starting_structure": "a calculated one from the Materials Project"}, "ground_state": {"method": "r²SCAN", "program": "our DFT code", "energy_above_hull_meV_per_atom": 0, "magnetic_order": "ferromagnetic", "kind_of_order_is_decided_in_this_method": false}, "notes_on_the_results": {"notes": ["Part of Ga 4p lies far down, among the s bands, which pull its lower mark down to −13.5 eV, and can pull its centre too, which comes out at −6.36 eV, so neither is given as a value.", "Part of Mo 4d lies far down, among the s bands, which pull its lower mark down to −7.2 eV, so that isn't given as a value.", "The remaining notes are on the crystal's structure and ground state.", "The magnetic order is undecided, since the lowest states are too close to rank with confidence.", "A distortion to a lower symmetry strains the crystal by up to 0.9% and shifts atoms by up to 0.04 Å, which is averaged out in the structure that is given.", "In r²SCAN, a gap as narrow as this crystal's is often half the real one, or less."]}, "run_times": {"this_property": ["Our DFT code, r²SCAN single point with density of states (13 atoms, 5×5×5 k-mesh, 10×10×10 k-mesh for the density of states, spin-polarised): 1.7 min on 16 vCPUs (AMD EPYC)."]}}